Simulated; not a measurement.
{"formula": "SrCa3U2N6", "space_group": "C2/m", "property": "magnetic ground state among collinear orders", "method": {"name": "r²SCAN", "program": "dft", "known_error": "On compounds of Ce, Yb and the actinides in our tests, it told rightly whether a magnet has a net moment or is an antiferromagnet in 29 of 41, and gave moments to 30 of 43 that have no magnetic order. Its competing phases and elements may have used any of our builds. Put on one zero, their energies agreed within 0.13 meV per atom in nine of ten, but about one magnetic run in fifty ended in another state."}, "notes": ["The moments are spins alone, and a site's is that within a sphere whose radius is about 0.4 of its atom's shortest bond.", "A label such as N2 counts that element's sites, in the structure's order.", "The values with spin–orbit coupling rest on a further run, with no atom moved and the spins started along c. All the others leave it out. A small change in an actinide's spin doesn't show that the coupling matters little.", "A partly filled 5f shell has several states in r²SCAN, and a calculation can end in one that is up to 0.1 eV per atom above the lowest, with another gap and another ranking of the magnetic orders. In our tests against measurement, r²SCAN bound U₂N₃ too strongly, by 0.12 to 0.15 eV per atom, though it had UN's formation energy right.", "The moments on uranium are the spins alone, without the orbital moment, which opposes the spin and is usually as large or larger. The real moments on uranium, and their order, may be quite different, or they may vanish.", "r²SCAN puts the filled 5f levels of uranium too high and the empty ones too low, so the real gap may be much wider than r²SCAN's.", "With spin–orbit coupling a gap in r²SCAN is usually too narrow, so it needn't be nearer the real one than the gap without."], "caution": "Some of these results are doubtful; see the notes after them.", "values": {"magnetic_order": "antiferromagnetic", "kind_of_order_is_decided_in_this_method": true, "net_moment_μB_per_formula_unit": 0.0, "site_moments_μB": {"U": [0.86, -0.86], "N2": [0.03, -0.03], "N3": [0.05, -0.05]}, "with_spin_orbit": {"sizes_of_spin_moments_μB": {"U": 0.78}}, "without_it_on_the_same_k_points": {"sizes_of_spin_moments_μB": {"U": 0.86}}, "list_of_orders": [{"order": "the ground state's order (spins opposed in 3/4 of the U–U pairs at 3.57 Å, none at 6.04 Å, half at 6.06 Å and none at 6.10 Å)", "energy_meV_per_magnetic_atom": -7.3}, {"order": "spins opposed in 3/4 of the U–U pairs at 3.57 Å, none at 6.04 Å, half at 6.06 Å and all at 6.10 Å", "energy_meV_per_magnetic_atom": -6.5}, {"order": "spins opposed in 3/4 of the U–U pairs at 3.57 Å, all at 6.04 Å, half at 6.06 Å and none at 6.10 Å", "energy_meV_per_magnetic_atom": -6.0}, {"order": "spins opposed in 3/4 of the U–U pairs at 3.57 Å, all at 6.04 Å, half at 6.06 Å and all at 6.10 Å", "energy_meV_per_magnetic_atom": -5.2}, {"order": "parallel spins", "energy_meV_per_magnetic_atom": 0}]}, "structure": {"cell": {"a": 15.213, "b": 3.569, "c": 7.072, "beta": 102.5}, "sites": [["Sr", "2a", 0, 0, 0], ["Ca", "2c", 0, 0, 0.5], ["Ca", "4i", 0.3324, 0, 0.1643], ["U", "4i", 0.334, 0, 0.6693], ["N", "4i", 0.1728, 0, 0.1201], ["N", "4i", 0.1808, 0, 0.5703], ["N", "4i", 0.4751, 0, 0.7238]], "relaxed_in": "r²SCAN", "starting_structure": "a calculated one from the Alexandria database"}, "ground_state": {"method": "r²SCAN", "program": "dft", "energy_above_hull_meV_per_atom": 64}, "notes_on_the_results": {"notes": ["By their coarse meshes of k-points, the list's energies can be several meV off.", "Spins are opposed in 3/4 of the U–U pairs at 3.57 Å. The spins form (110) layers 1.1 to 2.3 Å apart, two up and two down.", "This is the lowest state found from 13 collinear starts. The list's distances and energies, per U, are from rougher runs with fewer k-points, on the structure relaxed from parallel spins. With the full k-points, and relaxed only where that promised a gain, this state lies 7.3 meV per U below parallel spins. Relaxing this order promised next to no gain, so its structure is the one to which the parallel start relaxed. The list leaves out further states, from −0.6 up."]}}